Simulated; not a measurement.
{"material": "amorphous Sb₅₃Te₄₇", "family": "selector and phase-change alloys", "design": {"base": "Sb", "second": "Te", "second_percent": 47, "third": null, "third_percent": 0, "fourth": null, "fourth_percent": 0}, "nominal_atomic_percent": {"Sb": 53.0, "Te": 47.0}, "method": "A learned potential (a NEP) cooled 6 melts of about 100 atoms (starting temperature 1200 K) at 2.1 to 6.3 K/ps, under 0.3 GPa, and another, PET-MAD, annealed them. r²SCAN+rVV10 then relaxed each glass's atoms and volume at 0 K. The melts were cooled under a load, which was chosen to bring six trial glasses near their measured densities. So fast a quench leaves more disorder than a real glass has, and the composition may really crystallise or unmix. The cells were relaxed in r²SCAN+rVV10 at one k-point, without spin, first by VASP and then more tightly by our DFT code, which moved a cell's atoms by up to 0.76 Å. The density, the neighbours, the spectrum and HSE06's levels are our DFT code's, of the cells as it left them. The moduli, the formation energy and any dielectric constant are VASP's, of the cells as VASP had left them. A cell counts as relaxed if no force is over 0.15 eV/Å. A learned potential proposes how the ions follow a strain or a field, and directions in which it slides are pinned. That can leave one cell's modulus a fifth too high. The moduli are Voigt's averages, an upper bound. Neighbours are counted within 0.4 Å of the sum of their covalent radii but not across four-membered rings, and their means are over the atoms. The mean bond length averages each kind of bond's median. The formation energy is from the elements' crystals and molecules, whose runs had their own cutoff and k-meshes, with no correction. The electrons' responses are plain r²SCAN's. The spectrum is our DFT code's, of independent electrons on a 2×2×2 mesh, with the empty bands raised by HSE06's shift. Tauc's line is fitted where α is 100,000 to 400,000 per cm. The index is at 1550 nm, from that spectrum alone. The index leaves out the defects' absorption, below the Tauc gap or under 0.25 eV in r²SCAN. A nearly gapless cell's index can be a fifth from the others'. In plain r²SCAN the mean gap of the cells is 0.50 eV at Γ, but 0.23 eV on the spectrum's mesh, so a gap at Γ can overstate a cell's band gap.", "check_against_measurements": {"summary": "Against measurements on chalcogenide films and glasses, this method's mean error, and its root-mean-square error in a change, were: density 3% low and 4% (32 cases, and 1 with no value); Young's modulus 14% low and 20% (32 cases); index 7% high and 11% (18 cases); dielectric constant κ 4% high and 24% (8 cases, and 2 with no value); Tauc gap 22% low and 29% (27 cases). Over amorphous materials of all sorts, they were 1% high and 2% for 50 bond lengths, and 1% high and 13% for 53 coordination numbers. Between like materials the Tauc gap did no better than predicting no change. There were too few cases to judge dielectric constant κ. No formation energy or thermal conductivity was compared. The check didn't have our DFT code's relaxation, spectra and levels, so the errors with those are untested.", "properties": {"density": {"bar": "met", "least_change_taken_as_resolved": "10%"}, "Young's modulus": {"bar": "missed, with an error in a change of 20%, against a bar of 13% and 44% for predicting no change", "least_change_taken_as_resolved": "22%"}, "refractive index": {"bar": "missed, with an error in a change of 11%, against a bar of 3.5% and 22% for predicting no change", "least_change_taken_as_resolved": "13%"}, "mean bond length": {"bar": "missed, with an error in a change of 2.7% among films, against a bar of 2% and 22% for predicting no change", "least_change_taken_as_resolved": "4%"}, "mean coordination number": {"bar": "missed, with an error in a change of 13% (15% among films), against a bar of 10% and 69% for predicting no change", "least_change_taken_as_resolved": "17%"}}, "failed": {"Tauc gap, between like materials": "an error in a change of 29%, against a bar of 9% and 24% for predicting no change"}}, "caution": "Some of these results are doubtful; see the notes after them.", "density_g_per_cm3": {"mean": 5.927, "standard_error": 0.023, "cells": 5}, "youngs_modulus_gpa": null, "refractive_index": {"mean": 5.347, "standard_error": 0.086, "cells": 5}, "tauc_gap_ev": {"mean": 0.481, "standard_error": 0.04, "cells": 5}, "mean_coordination": {"mean": 2.759, "standard_error": 0.056, "cells": 5}, "mean_bond_length_angstrom": {"mean": 2.893, "standard_error": 0.005, "cells": 5}, "formation_energy_ev_per_atom": {"mean": 0.035, "standard_error": 0.002, "cells": 5}, "reuss_lower_bound_on_youngs_modulus_gpa": null, "neighbours": {"Sb": {"Sb": {"number": 1.341, "median_distance_angstrom": 2.914}, "Te": {"number": 1.917, "median_distance_angstrom": 2.886}}, "Te": {"Sb": {"number": 2.162, "median_distance_angstrom": 2.886}, "Te": {"number": 0.034, "median_distance_angstrom": 2.835}}}, "spectrum": {"note": "Near and below the gap it includes the defect states that so fast a quench leaves. There one cell's transition can dominate, and so coarse a mesh can exaggerate it. Points that those lowest transitions dominate are left out.", "photon_energy_ev": [1.0, 1.5, 2.0, 2.5, 3.0, 3.5], "epsilon_2": [12.374, 19.976, 24.261, 24.04, 20.992, 16.697]}, "each_cells_hse06_gap_between_levels_at_gamma_ev": [0.686, 0.673, 0.587, 0.762, 0.744], "hse06_shift_of_the_spectrum_ev": 0.227, "each_cells_refractive_index": [5.16, 5.53, 5.427, 5.155, 5.49], "notes_on_the_results": {"why_null": "Values of youngs_modulus_gpa and reuss_lower_bound_on_youngs_modulus_gpa that aren't known to be sound are left out.", "remarks": ["5 of the 6 melts showed Bragg peaks at first, and ended amorphous only when cooled again, faster.", "1 of the 6 melts ended with crystallites or stacked layers, and is left out.", "Cell 1 gave no response to a field. As VASP had left it, its gap in r²SCAN is under 0.25 eV, which is too narrow for a finite field.", "Cell 2 gave no response to a field. As VASP had left it, its gap in r²SCAN is under 0.25 eV on the spectrum's finer mesh, which is too narrow for a finite field, and its response is left out.", "Cell 3 gave no response to a field. As VASP had left it, its gap in r²SCAN is under 0.25 eV, which is too narrow for a finite field.", "Cell 4 gave no response to a field. The electrons didn't reach self-consistency.", "HSE06's highest filled and lowest empty levels at Γ may be a defect's.", "HSE06's shift is how much further apart it puts the six levels on each side of the gap, on average, than r²SCAN does.", "Tauc's line is fitted to the cells' mean r²SCAN spectrum of independent electrons, raised by HSE06's shift, where α is 100,000 to 400,000 cm⁻¹.", "The cells that have a spectrum have a mean density of 5.927 g/cm³.", "These cells' mean spectrum absorbs at the index's wavelength (α is about 70,000 cm⁻¹), so that figure is the real part."]}, "run_times": ["melt and quench on a learned NEP in LAMMPS, and an anneal on PET-MAD-S 1.6, 6 runs (98 to 102 atoms): 851 to 1,510 s each on 4 vCPUs (AMD EPYC, Intel Xeon).", "r²SCAN+rVV10 relaxation in our DFT code, 5 runs (98 to 102 atoms): 91 to 277 s each on 8 vCPUs (Intel Xeon).", "r²SCAN optical spectrum and HSE06 levels in our DFT code, 5 runs (98 to 102 atoms): 165 to 487 s each on 16 vCPUs (Intel Xeon)."]}